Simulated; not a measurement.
{"formula": "BaBiAtO6", "space_group": "P312", "property": "refractive index and optical absorption", "method": {"name": "r²SCAN by independent particles, moved to HSE06's gap, without excitons, local fields, phonons or spin–orbit coupling", "program": "dft", "known_error": "In our tests on 54 crystals with direct gaps over 1.2 eV, it missed the refractive index measured below the gap by 3% on average, while Abbe numbers were about a quarter too high, and absorption near the edge was often only half the measured."}, "notes": ["If p, d or f levels of Bi and At form a band edge, spin–orbit coupling mixes them, which can brighten a weak or forbidden transition, though not one that parity forbids.", "The onsets share the error of HSE06's gap. In our tests on 150 semiconductors to which it gave 1 to 4 eV, HSE06 missed the measured gap by 0.3 eV on average, and was up to about 1 eV too narrow in ionic ones.", "Coordinates of k are in the reciprocal axes of the conventional cell.", "The remaining notes are on the crystal's structure and ground state.", "Nearly all the compounds of At from which the hull is built are copies of like elements' compounds, so a missing competing phase is likelier than usual.", "Spin–orbit coupling, left out unless a result names it, is strong in At. In our r²SCAN tests it raised four astatides' formation energies by 0.2 eV per At atom, lowered KAtF₄'s by as much, and narrowed the astatides' gaps by up to 0.9 eV."], "caution": "Some of these results are doubtful; see the notes after them.", "structure": {"cell": {"a": 5.74, "c": 5.669}, "sites": [["Ba", "1a", 0, 0, 0], ["Bi", "1d", "1/3", "2/3", 0.5], ["At", "1f", "2/3", "1/3", 0.5], ["O", "6l", 0.007, 0.3841, 0.7067]], "relaxed_in": "r²SCAN", "starting_structure": "a guess, made by putting other elements into another crystal's structure, with its cell estimated from like compounds, by learned potentials and a fit to DFT's volumes"}, "values": {"refractive_index_at_long_wavelengths": 2.11, "electronic_permittivity": 4.47, "refractive_index_at_589_nm": 2.22, "refractive_index_at_589_nm_by_polarisation": {"across c": 2.28, "along c": 2.08}, "birefringence_at_long_wavelengths": 0.156, "birefringence_at_589_nm": 0.204, "abbe_number": 12, "onset_of_direct_absorption_at_1_per_μm_eV": 3.17, "onset_above_band_gap_eV": 0.24, "onset_of_direct_absorption_at_10_per_μm_eV": 3.18, "direct_absorption_at_589_nm_per_μm": 0, "efficiency_of_an_ideal_solar_cell_0.5_μm_thick_by_direct_absorption_percent": 1.9}, "ground_state": {"method": "r²SCAN", "program": "dft", "energy_above_hull_meV_per_atom": 32, "magnetic_order": "none"}, "notes_on_the_results": {"notes": ["Every transition is moved up by 0.78 eV, which makes the least direct gap 3.17 eV, as in HSE06. The band gap in HSE06 is 2.92 eV, and without phonons nothing is absorbed between the two.", "The transition across r²SCAN's least direct gap, at a point near k = (0.32, 0.32, 0.31), is weak: its Kane energy 2|p|²/m is 0.57 eV, as a mean over polarisations (0.85 across c and 0.00 along c). The first transition at that point whose mean Kane energy is 1 eV or more lies 1.68 eV higher. But absorption is strong just above that gap, so the transition across the least direct gap doesn't describe the edge.", "The polarisations' onsets lie close together: their spread, from where one reaches 1 per μm to where all do, is 0.03 eV.", "Up to 10 eV, the mean ε₂, smoothed by 0.1 eV, has 5 peaks, of which the lowest in energy and the most prominent are 3.8 at 3.3 eV, 4.7 at 4.9 eV, 7.0 at 5.9 eV and 7.6 at 6.9 eV.", "Sunlight (AM1.5G) offers 2.3 mA/cm² above the band gap of 2.92 eV, of which a film 500 nm thick on a mirror, with no reflection at its front, absorbs 0.8 by direct transitions. With only the radiative loss of a perfect absorber with that gap, a film's efficiency would be 1.9%.", "Spin–orbit coupling, which is left out, narrows the least direct gap by 0.36 eV, and may move the onsets by as much. A solar cell's efficiency could be far from this one.", "The remaining notes are on the crystal's structure and ground state.", "Without spin–orbit coupling, a wide gap in r²SCAN of an oxide of Bi is typically within about 10% of the measured edge of absorption."]}, "run_times": {"this_property": ["HSE06 single point with band energies (9 atoms, 4×4×4 k-mesh, bands at 2 k-points): 40 s on 16 vCPUs (Intel Xeon).", "r²SCAN single point with independent-particle optics, 2 runs (9 atoms, 5×5×5 k-mesh): 26 s (1 k-point for the optics, 20 empty bands) and 12 min (38 empty bands, k·p interpolation between the k-points) on 4 vCPUs (Intel Xeon).", "Together these used 61 vCPU-minutes."]}}